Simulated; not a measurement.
{"formula": "ScWF6", "space_group": "R-3", "property": "effective masses", "method": {"name": "r²SCAN+U without spin–orbit coupling or phonons, as the bare bands' conductivity masses, averaged over each edge's carriers at 300 K", "program": "The DFT code and BoltzTraP2 26.3.1"}, "notes": ["A carrier's mass is the harmonic mean over directions.", "The distance to the next band is the least at one k-point, among the states within 0.1 eV of the edge.", "Spin–orbit coupling on its heavy atoms can change the masses markedly.", "The moments are held in their order, which a real crystal may have lost at 300 K. Another order, even of nearly the same energy, can halve or double a heavy mass.", "Values are capped at 50 mₑ. A heavier mass is only rough, and the interpolation's noise can make it far too light.", "These masses can depend strongly on the U, and with the same U two codes differed by a quarter in one of our tests. Real carriers in such a crystal may hop as small polarons, which are left out.", "The remaining notes are on the crystal's structure and ground state.", "The gap in r²SCAN+U may be too narrow, but a U on Mo or W can also open a gap in a crystal that is really a metal.", "The magnetic orders were compared without spin–orbit coupling, which is strong on W, and can change which is lowest.", "r²SCAN+U can choose the wrong magnetic order, or give one to a crystal that really has none."], "caution": "Some of these results are doubtful; see the notes after them.", "structure": {"cell": {"a": 5.379, "c": 14.375}, "sites": [["Sc", "3a", 0, 0, 0], ["W", "3b", 0, 0, 0.5], ["F", "18f", 0.0039, 0.3947, 0.7483]], "relaxed_in": "r²SCAN+U (U = 3 eV on W)", "starting_structure": "a calculated one from the Alexandria database"}, "values": {"electron_mass_mₑ": 14, "electron_masses_by_direction_mₑ": {"in the ab plane": 15, "along c": 11}, "electron_density_of_states_mass_mₑ": 25, "effective_density_of_conduction_states_at_300_K_per_cm3": 3e+21, "distance_to_the_next_conduction_band_of_its_spin_eV": 0.0, "hole_mass_mₑ": "over 50", "hole_masses_by_direction_mₑ": {"in the ab plane": "over 50", "along c": "over 50"}, "hole_density_of_states_mass_mₑ": 34, "effective_density_of_valence_states_at_300_K_per_cm3": 5.1e+21, "distance_to_the_next_valence_band_of_its_spin_eV": 0.05}, "ground_state": {"method": "r²SCAN+U", "program": "dft", "energy_above_hull_meV_per_atom": 0, "magnetic_order": "antiferromagnetic"}, "notes_on_the_results": {"notes": ["Two bands of one spin meet at the conduction bottom, to within 5 meV.", "Holes: 67 mₑ in the ab plane and 2900 along c, with a harmonic mean of 99. Their density-of-states mass, with all bands and valleys, is 34.4 mₑ. At the edge's own wavevector, the next band of its spin lies 0.05 eV lower. Among the states within 0.1 eV of the edge, that vertical distance is no smaller.", "The magnetic cell is twice as large as the crystal's primitive cell. That folds the bands, so the next band can be the same one, brought from another wavevector."], "on_the_method": {"known_error": "We have no test on magnets or on bands as narrow as its electrons' and holes', whose masses depend strongly on the functional and the U, and whose real carriers often hop as small polarons."}}, "run_times": {"this_property": ["r²SCAN+U single point with band energies, 5 runs (16 atoms, 196 k-points, spin-polarised): from 10 s (bands at 1 k-point) to 42 s (bands at 320 k-points) on 16 vCPUs (AMD EPYC), summing to 2.2 min.", "BoltzTraP2, band interpolation and Boltzmann transport (16 atoms, 18 bands, 207 irreducible k-points): 8 s on 4 vCPUs (Intel Xeon).", "Together these used 36 vCPU-minutes."]}}